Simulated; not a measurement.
{"formula": "K3Dy2BiTe6", "space_group": "C2/m", "property": "effective masses", "method": {"name": "r²SCAN+rVV10 without spin–orbit coupling or phonons, as the bare bands' conductivity masses, averaged over each edge's carriers at 300 K", "program": "Our DFT code and BoltzTraP2 26.3.1", "known_error": "Without spin–orbit coupling, masses in compounds of Tl, Pb, Bi, Po or At can be far off, and in our tests on two lead chalcogenides were about four times the measured ones or more."}, "notes": ["A carrier's mass is the harmonic mean over directions.", "The distance to the next band is the least at one k-point, among the states within 0.1 eV of the edge.", "Spin–orbit coupling on its heavy atoms can change the masses markedly.", "Real 4f levels, which are left out, can lie within the gap, and then take the place of a band edge.", "Coordinates of k are in the reciprocal axes of the conventional cell.", "The remaining notes are on the crystal's structure and ground state.", "Dy is calculated as trivalent, with its 4f electrons held in the core, so their moment and levels are left out. Its PAW file is pslibrary's, regenerated with an added f projector that was set by agreement with VASP.", "Without spin–orbit coupling, the gap in r²SCAN+rVV10 of a compound of Pb, Bi or Po can be far wider than the real one, as it is in PbTe and Bi₂Te₃.", "With spin–orbit coupling a gap in r²SCAN+rVV10 is usually too narrow, so it needn't be nearer the real one than the gap without.", "The ground state's values with spin–orbit coupling are our DFT code's without it, plus the changes that VASP finds in r²SCAN, since our DFT code can't add it with our PAW files that hold 4f electrons in the core."], "caution": "The crystal's structure or ground state is in some doubt; see the notes after the results.", "structure": {"cell": {"a": 7.778, "b": 13.47, "c": 8.502, "beta": 107.75}, "sites": [["K", "2a", 0, 0, 0], ["K", "4g", 0, 0.3356, 0], ["Dy", "4h", 0, 0.167, 0.5], ["Bi", "2d", 0, 0.5, 0.5], ["Te", "4i", 0.2322, 0, 0.7114], ["Te", "8j", 0.2399, 0.331, 0.7124]], "relaxed_in": "r²SCAN+rVV10", "starting_structure": "a calculated one from the Alexandria database"}, "values": {"electron_mass_mₑ": 0.98, "electron_masses_by_direction_mₑ": {"at 9° from the normal to the ab plane": 0.69, "at 9° from a": 1.1, "along b": 1.3}, "electron_density_of_states_mass_mₑ": 1.7, "effective_density_of_conduction_states_at_300_K_per_cm3": 5.4e+19, "conduction_bottom_at": "zone-boundary point k = (0, 1, 0)", "distance_to_the_next_conduction_band_eV": 0.1, "hole_mass_mₑ": 1.8, "hole_masses_by_direction_mₑ": {"along a": 1.4, "along b": 1.4, "normal to the ab plane": 4.0}, "hole_density_of_states_mass_mₑ": 3.6, "effective_density_of_valence_states_at_300_K_per_cm3": 1.7e+20, "valence_top_at": "near k = (0.09, 0, −0.04)", "distance_to_the_next_valence_band_eV": 0.0}, "ground_state": {"method": "r²SCAN+rVV10", "program": "our DFT code", "energy_above_hull_meV_per_atom": 3, "magnetic_order_without_4f_moments": "none"}, "notes_on_the_results": {"notes": ["The remaining notes are on the crystal's structure and ground state.", "The ground state's band edges weren't searched for again with spin–orbit coupling, so its gap with that may be too wide."]}, "run_times": {"this_property": ["Our DFT code, r²SCAN+rVV10 single point with band energies, 5 runs (12 atoms, 3×3×3 k-mesh): from 15 s (bands at 46 k-points) to 51 s (bands at 320 k-points) on 16 vCPUs (Intel Xeon), summing to 2.9 min.", "Our DFT code, r²SCAN+rVV10 single point with band energies (12 atoms, 3×3×3 k-mesh, bands at 1 k-point): 18 s on 4 vCPUs (Intel Xeon).", "BoltzTraP2, band interpolation and Boltzmann transport (12 atoms, 7 bands, 548 irreducible k-points): 4 s on 4 vCPUs (AMD EPYC).", "Together these used 48 vCPU-minutes."]}}